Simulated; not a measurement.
{"series": "Al(CH3)3* + RuCl4* → Al(CH3)3Cl* + RuCl3*, on the clean faces of conductors", "what_changes": "the face", "about": "These values are gathered from the members' own records, and the series may have further members that aren't given here. A pair of members is compared in the methods that have both. The methods disagree on it if two put it in opposite orders, each by more than any stated margin, and it's otherwise too close to tell if one is within that margin. Signs are counted likewise. A percentage is null where the mean size is within the margin. Agreement between methods doesn't show that they're right.", "quantities": [{"quantity": "the reaction's energy, in eV"}, {"quantity": "the barrier, as the rise from the reactants to the highest of them, the top and the products, in eV", "methods_and_checks": ["Plane-wave PAW DFT. rev-vdW-DF2 made the structures and vibrations, from starts that learned potentials proposed, and r²SCAN+rVV10, optB88-vdW and RPBE are single points on those structures. optB88-vdW is close kin to rev-vdW-DF2, so their agreement shows little, and RPBE has no dispersion, so it binds large fragments too weakly. A star marks what is adsorbed. Each fragment is alone in its cell on a clean face, where a film that grows is crowded and rough. Energies are electronic, with no zero-point energy unless they say so. Against 15 barriers of small molecules on Ru, Rh, Ir and NiAl, derived from measurements (three are those of functionals that match molecular beams, one of them RPBE), the mean absolute error was 0.41 eV (46% of the mean size) in rev-vdW-DF2, 0.50 (55%) in r²SCAN+rVV10, 0.35 (39%) in optB88-vdW and 0.16 (18%) in RPBE. On average rev-vdW-DF2 put the 7 from the gas 0.56 eV (77%) too low, the 5 splittings on the surface 0.29 eV (31%) too low and the 3 recombinations 0.28 eV (22%) too high. In rev-vdW-DF2, 29 differences between them of over 0.2 eV (0.87 on average) were 58% off, and 86% had the right sign. So rev-vdW-DF2 missed our pass mark (0.2 eV and 25%, with differences under 50% off and 85% right in sign). RPBE met it. Trends between faces are barely tested. No measured case had a halogen, a precursor or a large ligand, or was on Mo or a silicide. In all 26 whole reactions that were checked against tabulated enthalpies (of metal halides, carbonyls and RuO₄), all four methods put the way from the gaseous precursor to the film too far uphill, by a mean 1.6 to 1.9 eV a molecule (47% to 57% of the mean size). Their spread doesn't show this error, and how it's shared among the steps is unknown."], "members": [{"member": "Ru(0001)", "note": "On the lowest proposed path DFT couldn't converge this step's saddle, so the barrier is only an estimate, which may be too high or too low. Al(CH3)3Cl* is 1.31 eV higher in rev-vdW-DF2 in the lowest pose found with no bond past the usual limit.", "r²SCAN+rVV10": 0.19, "optB88-vdW": 0.21, "RPBE": 0.25}, {"member": "RuAl(100)", "note": "Further bonds part past its top. RuCl3* is 0.34 eV higher in rev-vdW-DF2 in the lowest pose found with no bond past the usual limit. ", "rev-vdW-DF2": 0.6, "r²SCAN+rVV10": 0.53, "optB88-vdW": 0.56, "RPBE": 0.98}]}]}